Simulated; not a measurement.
{"formula": "ZnS", "space_group": "P6_3mc", "property": "effective masses", "method": {"name": "r²SCAN without spin–orbit coupling or phonons, as the bare bands' conductivity masses, averaged over each edge's carriers at 300 K", "program": "The DFT code and BoltzTraP2 26.3.1", "known_error": "In our tests against HSE06 with spin–orbit coupling, r²SCAN's mean masses were 8% off for the electrons of 12 semiconductors and 13% off for the holes of nine, which were mostly too light."}, "notes": ["A carrier's mass is the harmonic mean over directions.", "The distance to the next band is the least at one k-point, among the states within 0.1 eV of the edge.", "Spin–orbit coupling splits a degenerate valence top, and can make the holes' density-of-states mass lighter.", "The remaining notes are on the crystal's structure and ground state.", "The gap in r²SCAN is typically 20 to 30% too narrow, by our tests."], "structure": {"cell": {"a": 3.809, "c": 18.688}, "sites": [["Zn", "2a", 0, 0, 0], ["Zn", "2b", "1/3", "2/3", 0.1668], ["Zn", "2b", "1/3", "2/3", 0.8332], ["S", "2a", 0, 0, 0.1251], ["S", "2b", "1/3", "2/3", 0.2916], ["S", "2b", "1/3", "2/3", 0.9581]], "relaxed_in": "r²SCAN", "starting_structure": "a calculated one from the Materials Project"}, "values": {"electron_mass_mₑ": 0.21, "electron_masses_by_direction_mₑ": {"in the ab plane": 0.21, "along c": 0.2}, "electron_density_of_states_mass_mₑ": 0.2, "effective_density_of_conduction_states_at_300_K_per_cm3": 2.3e+18, "conduction_bottom_at": "Γ", "distance_to_the_next_conduction_band_eV": 0.76, "hole_mass_mₑ": 1.1, "hole_masses_by_direction_mₑ": {"in the ab plane": 1.0, "along c": 1.2}, "hole_density_of_states_mass_mₑ": 1.8, "effective_density_of_valence_states_at_300_K_per_cm3": 6.2e+19, "valence_top_at": "Γ", "distance_to_the_next_valence_band_eV": 0.0}, "measured": ["Measured on ZnS (phase not stated): electron mass 0.28 m_e (300 K).", "Measured on ZnS (wurtzite, P63mc): electron mass 0.28 m_e (in the basal plane).", "Measured on ZnS (wurtzite, P63mc): electron mass 0.28 m_e (along c).", "Measured on ZnS (phase not stated): electron mass 0.28 m_e (at Γ).", "Measured on ZnS (phase not stated): hole mass 0.57 m_e (weighted average).", "Measured on ZnS (α, P63mc): hole mass 0.5 m_e (in the basal plane).", "Measured on ZnS (wurtzite, P63mc): hole mass 1.4 m_e (along c, A valence band).", "Measured on ZnS (phase not stated): hole mass 0.58 m_e (300 K, zincblende and wurtzite not distinguished)."], "ground_state": {"method": "r²SCAN", "program": "dft", "energy_above_hull_meV_per_atom": 0, "magnetic_order": "none"}, "notes_on_the_results": {"notes": ["Two bands meet at the valence top."]}, "run_times": {"this_property": ["r²SCAN single point with band energies, 4 runs (12 atoms, 72 k-points): from 12 s (bands at 32 k-points) to 40 s (bands at 77 k-points) on 4 vCPUs (AMD EPYC), summing to 92 s.", "r²SCAN single point with band energies, 2 runs (12 atoms, 72 k-points, bands at 320 k-points): 25 s each on 16 vCPUs (AMD EPYC).", "BoltzTraP2, band interpolation and Boltzmann transport (12 atoms, 10 bands, 168 irreducible k-points): 31 s on 4 vCPUs (AMD EPYC).", "Together these used 22 vCPU-minutes."]}}